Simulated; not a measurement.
{"material": "amorphous La₀.₆Zr₀.₄O₁.₄₆N₀.₁₆ on GaN", "family": "amorphous insulators on GaN and silicon carbide", "design": {"channel": "GaN", "host": "La", "guest": "Zr", "share": 0.4, "nitrogen": 0.1}, "what": "one cell of amorphous La₀.₆Zr₀.₄O₁.₄₆N₀.₁₆", "formula": "La22Zr15N6O54", "method": "Quenched from the melt with the learned potential PET-MAD, which also gave the vibrations, and relaxed with its cell in r²SCAN (our DFT code). The gap with vibrations is from one snapshot, so its difference from the gap at rest is noisy. A gap is at Γ. It passes over one filled level for every 20 anions, and up to as many empty ones that are spread over fewer than ten atoms. The optical permittivity is from r²SCAN in VASP.", "check_against_measurements": {"summary": "Barriers for holes were compared with 18 photoemission values from three groups, mostly of simple oxides on GaN. A change of insulator within one group's values was 0.63 eV off, against 1.03 eV for predicting no change, but among the metal oxides alone it was hardly better than predicting no change. Barriers for electrons failed the same check (1.6 eV off, no better than no change), and oxynitrides, the interface's own dipole and the other properties are unchecked.", "properties": {"barrier for holes": {"bar": "missed, with an error in a change of 0.63 eV, where 0.5 was allowed and predicting no change gives 1.03", "least_change_taken_as_resolved": "0.65 eV"}}, "failed": {"barrier for electrons": "an error in a change of 1.63 eV, against a bar of 0.50 and 1.60 for predicting no change"}}, "known_limit": "Against 12 measured cases on GaN and SiC, ten of this method's conduction edges were within about 0.8 eV, as often high as low. MgO's was about 3 eV too low, and that of an oxide of Al and Ti 1.5 eV too high. So a change in the barrier for electrons between insulators was no better than predicting none.", "caveats": ["By our own rule, a cell is partly crystallised if its cations' strongest Bragg peak is over half a perfect crystal's. Glassy ones have 0.15 to 0.4 of it, and some lie between.", "The hybrid's gaps of these glasses can miss those of real films by about 2 eV either way. Silica's is 9.9 eV against a measured 8.9 (Afanas'ev and Stesmans, 2000), and MgO's barriers on GaN are 2.3 eV for holes and 0.1 for electrons, against a measured 1.2 and 2.8 (Supardan and colleagues, 2019)."], "quench_ps": 13.8, "partly_crystallised": false, "density_g_cm3": 5.818, "optical_permittivity_zz": 4.635, "gap_ev": {"r2scan": 3.312, "hse06": 4.123, "dielectric_dependent_pbe0": 4.604, "dielectric_dependent_pbe0_with_vibrations": 4.617}, "cations": {"La": {"anions_around": 6.5, "median_bond_angstrom": 2.474}, "Zr": {"anions_around": 5.933, "median_bond_angstrom": 2.121}}, "largest_force_left_ev_angstrom": 0.023, "structure_from_learned_potential": {"lattice_angstrom": [[11.579, 0.0, 0.0], [0.0, 11.579, 0.0], [0.0, 0.0, 11.579]], "sites_fractional": [["La", 0.0681, 0.0927, 0.8965], ["O", 0.0987, 0.5402, 0.8241], ["N", 0.7722, 0.2717, 0.5582], ["Zr", 0.4774, 0.6137, 0.4926], ["La", 0.539, 0.4082, 0.9857], ["Zr", 0.2742, 0.5084, 0.7307], ["Zr", 0.4783, 0.7037, 0.1559], ["La", 0.1983, 0.4319, 0.4249], ["O", 0.3075, 0.0976, 0.8835], ["O", 0.6595, 0.0409, 0.7228], ["O", 0.9215, 0.6637, 0.7157], ["La", 0.7334, 0.1056, 0.0949], ["O", 0.1321, 0.2335, 0.0262], ["O", 0.8346, 0.2838, 0.1443], ["O", 0.4467, 0.8832, 0.7929], ["Zr", 0.7603, 0.4546, 0.5675], ["La", 0.1946, 0.4291, 0.0062], ["O", 0.6954, 0.5175, 0.0131], ["La", 0.3122, 0.1412, 0.0856], ["Zr", 0.7886, 0.755, 0.613], ["O", 0.2891, 0.2896, 0.5718], ["O", 0.0876, 0.2663, 0.4046], ["O", 0.4758, 0.21, 0.7278], ["O", 0.1594, 0.8087, 0.7966], ["Zr", 0.7968, 0.9513, 0.8051], ["La", 0.7163, 0.6727, 0.3352], ["O", 0.0484, 0.5617, 0.3901], ["O", 0.4262, 0.5431, 0.1255], ["Zr", 0.9001, 0.4919, 0.7954], ["La", 0.7352, 0.7297, 0.9959], ["La", 0.4898, 0.3161, 0.538], ["O", 0.8998, 0.5938, 0.9445], ["Zr", 0.0126, 0.6036, 0.5544], ["O", 0.1767, 0.9343, 0.4258], ["La", 0.7342, 0.2476, 0.7779], ["La", 0.2514, 0.1244, 0.4354], ["O", 0.774, 0.8382, 0.4447], ["La", 0.5185, 0.69, 0.765], ["O", 0.5112, 0.0755, 0.1186], ["N", 0.0779, 0.829, 0.2402], ["La", 0.9878, 0.2339, 0.5759], ["O", 0.9334, 0.8595, 0.9076], ["O", 0.574, 0.3635, 0.1779], ["O", 0.1835, 0.0913, 0.2399], ["O", 0.3131, 0.0366, 0.6186], ["Zr", 0.2293, 0.9147, 0.2456], ["La", 0.3003, 0.8106, 0.946], ["O", 0.5114, 0.6815, 0.3352], ["O", 0.4322, 0.5053, 0.6448], ["N", 0.3973, 0.749, 0.5788], ["O", 0.8502, 0.9193, 0.6404], ["O", 0.1828, 0.5688, 0.5917], ["Zr", 0.0051, 0.8829, 0.0864], ["O", 0.7139, 0.7843, 0.7769], ["Zr", 0.299, 0.1935, 0.7304], ["La", 0.9741, 0.9005, 0.4026], ["O", 0.8383, 0.6114, 0.5054], ["N", 0.41, 0.2383, 0.3273], ["O", 0.6445, 0.7514, 0.1682], ["O", 0.3365, 0.6146, 0.8468], ["N", 0.7313, 0.4633, 0.738], ["O", 0.9335, 0.0881, 0.4498], ["O", 0.6982, 0.9595, 0.9544], ["O", 0.1179, 0.1643, 0.7202], ["O", 0.8793, 0.7681, 0.1393], ["La", 0.2171, 0.8338, 0.6025], ["O", 0.3386, 0.8074, 0.1527], ["La", 0.744, 0.0646, 0.5047], ["La", 0.521, 0.0523, 0.8823], ["O", 0.1754, 0.9535, 0.0499], ["La", 0.0144, 0.6245, 0.2017], ["N", 0.6251, 0.4697, 0.4515], ["La", 0.0328, 0.2311, 0.2036], ["O", 0.3883, 0.4797, 0.399], ["O", 0.6347, 0.2251, 0.949], ["O", 0.0298, 0.7732, 0.5429], ["Zr", 0.5094, 0.0981, 0.3002], ["O", 0.8231, 0.5189, 0.2245], ["O", 0.2251, 0.4072, 0.2238], ["Zr", 0.0345, 0.7081, 0.8624], ["O", 0.5069, 0.73, 0.9799], ["O", 0.6905, 0.131, 0.2966], ["O", 0.9428, 0.0481, 0.1012], ["O", 0.273, 0.357, 0.8151], ["O", 0.3688, 0.3269, 0.0607], ["O", 0.6265, 0.6931, 0.5763], ["La", 0.7159, 0.3462, 0.3065], ["O", 0.3835, 0.9835, 0.3326], ["O", 0.5438, 0.0984, 0.482], ["La", 0.4864, 0.9404, 0.597], ["O", 0.8853, 0.3539, 0.8989], ["O", 0.107, 0.717, 0.0196], ["Zr", 0.4047, 0.3977, 0.2365], ["O", 0.0193, 0.4426, 0.1046], ["O", 0.9551, 0.4403, 0.6252], ["Zr", 0.8473, 0.4392, 0.0577], ["O", 0.8804, 0.1067, 0.8186]]}, "structure_after_r2scan": {"lattice_angstrom": [[11.923, 0.291, -0.457], [0.291, 10.998, 0.499], [-0.457, 0.499, 11.742]], "sites_fractional": [["La", 0.0477, 0.1356, 0.8797], ["O", 0.0667, 0.5296, 0.8379], ["N", 0.7964, 0.2868, 0.5108], ["Zr", 0.4938, 0.6217, 0.46], ["La", 0.5151, 0.3935, 0.0029], ["Zr", 0.3263, 0.4472, 0.726], ["Zr", 0.4895, 0.7426, 0.1501], ["La", 0.2162, 0.4633, 0.4321], ["O", 0.3315, 0.0505, 0.8814], ["O", 0.6501, 0.0587, 0.7241], ["O", 0.9128, 0.6699, 0.7182], ["La", 0.7117, 0.0819, 0.1108], ["O", 0.1234, 0.2247, 0.0356], ["O", 0.8162, 0.2712, 0.1499], ["O", 0.4372, 0.8198, 0.7152], ["Zr", 0.7676, 0.4614, 0.5571], ["La", 0.1677, 0.4267, 0.0046], ["O", 0.6746, 0.5124, 0.985], ["La", 0.2989, 0.105, 0.0912], ["Zr", 0.7811, 0.7628, 0.6106], ["O", 0.2828, 0.3183, 0.584], ["O", 0.0994, 0.2924, 0.3898], ["O", 0.4471, 0.2872, 0.7434], ["O", 0.1554, 0.782, 0.8017], ["Zr", 0.7921, 0.9557, 0.804], ["La", 0.7347, 0.6937, 0.325], ["O", 0.0372, 0.5611, 0.4233], ["O", 0.4541, 0.5674, 0.1383], ["Zr", 0.8899, 0.4871, 0.801], ["La", 0.7532, 0.7336, 0.0048], ["La", 0.4812, 0.3019, 0.5408], ["O", 0.8876, 0.587, 0.9459], ["Zr", 0.0215, 0.5968, 0.5866], ["O", 0.1859, 0.9326, 0.4588], ["La", 0.7054, 0.253, 0.7986], ["La", 0.249, 0.1343, 0.4347], ["O", 0.7802, 0.8574, 0.4441], ["La", 0.5586, 0.6332, 0.7621], ["O", 0.4995, 0.0818, 0.1414], ["N", 0.1113, 0.8124, 0.2538], ["La", 0.9983, 0.2449, 0.5471], ["O", 0.9198, 0.8533, 0.9165], ["O", 0.5454, 0.3253, 0.212], ["O", 0.1907, 0.0709, 0.2475], ["O", 0.3701, 0.0726, 0.6213], ["Zr", 0.2708, 0.8668, 0.3196], ["La", 0.2692, 0.8197, 0.9582], ["O", 0.5388, 0.732, 0.3228], ["O", 0.452, 0.524, 0.6218], ["N", 0.3558, 0.7556, 0.4564], ["O", 0.8421, 0.9238, 0.6477], ["O", 0.1974, 0.5608, 0.6227], ["Zr", 0.0202, 0.879, 0.1046], ["O", 0.706, 0.7857, 0.7786], ["Zr", 0.2961, 0.1735, 0.7378], ["La", 0.9952, 0.8949, 0.3968], ["O", 0.8436, 0.6248, 0.5135], ["N", 0.3803, 0.2608, 0.3506], ["O", 0.6513, 0.7861, 0.1497], ["O", 0.4027, 0.5291, 0.852], ["N", 0.7248, 0.472, 0.7219], ["O", 0.9498, 0.0957, 0.4215], ["O", 0.6985, 0.9531, 0.9489], ["O", 0.1299, 0.1431, 0.7005], ["O", 0.8957, 0.7623, 0.1562], ["La", 0.2423, 0.7876, 0.617], ["O", 0.3433, 0.8485, 0.159], ["La", 0.7596, 0.0736, 0.4946], ["La", 0.5146, 0.9618, 0.8445], ["O", 0.1348, 0.9683, 0.0007], ["La", 0.0239, 0.5946, 0.2146], ["N", 0.6453, 0.508, 0.4269], ["La", 0.0201, 0.2047, 0.2116], ["O", 0.4039, 0.4916, 0.3924], ["O", 0.635, 0.2284, 0.9665], ["O", 0.0465, 0.7714, 0.5615], ["Zr", 0.5078, 0.1404, 0.2997], ["O", 0.8118, 0.5245, 0.2029], ["O", 0.2187, 0.4838, 0.2208], ["Zr", 0.0225, 0.7078, 0.8683], ["O", 0.4743, 0.7953, 0.9728], ["O", 0.6851, 0.1253, 0.3004], ["O", 0.9325, 0.0258, 0.1461], ["O", 0.2412, 0.3252, 0.8233], ["O", 0.3424, 0.3318, 0.0813], ["O", 0.6112, 0.7249, 0.5704], ["La", 0.718, 0.3536, 0.3042], ["O", 0.4001, 0.9998, 0.3563], ["O", 0.5625, 0.1191, 0.4782], ["La", 0.4899, 0.92, 0.5366], ["O", 0.8772, 0.338, 0.9078], ["O", 0.106, 0.6984, 0.0266], ["Zr", 0.3839, 0.4167, 0.2331], ["O", 0.0024, 0.4177, 0.1158], ["O", 0.95, 0.4298, 0.6475], ["Zr", 0.8323, 0.4304, 0.0562], ["O", 0.8672, 0.1163, 0.8065]]}, "run_times": ["r²SCAN and HSE06 on the channel's crystal in our DFT code (4 atoms): 11 s on 16 vCPUs (Intel Xeon).", "melt, quench and vibrations of the glass with PET-MAD, 6 runs (97 atoms): 1,622 to 1,742 s each on 4 vCPUs (AMD EPYC).", "r²SCAN relaxation of the glass in our DFT code, 6 runs (97 atoms): 232 to 1,474 s each on 16 vCPUs (AMD EPYC, Intel Xeon).", "levels of the glass in our DFT code, once with HSE06 and twice with dielectric-dependent PBE0, 6 runs (97 atoms): 273 to 1,194 s each on 16 vCPUs (AMD EPYC, Intel Xeon).", "melt and quench of the insulator on the channel with PET-MAD, 10 runs (276 atoms): 1,231 to 2,625 s each on 16 vCPUs (AMD EPYC).", "r²SCAN relaxation of the stack in our DFT code, 10 runs (366 atoms): 362 to 1,132 s each on 16 vCPUs (AMD EPYC, Intel Xeon)."]}